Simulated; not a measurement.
{"formula": "CaYAg6", "space_group": "C2/m", "property": "electric field gradients and quadrupole couplings", "method": {"name": "r²SCAN", "program": "dft", "known_error": "In our tests on 74 crystals, 83 quadrupole couplings of various elements lay typically 10% from the measured ones, and within 25% four times in five, though small ones can be far off."}, "notes": ["The gradients are for atoms at rest. Vzz is the tensor's principal value of largest size. A coupling is the size of eQVzz/h, for the isotope's tabulated quadrupole moment Q (Stone, IAEA, INDC(NDS)-0833, 2021). A site's number counts its element's sites in the structure's order."], "caution": "Some of these results are doubtful; see the notes after them.", "values": {"sites": {"Ca": {"Vzz_1e21_V_per_m2": 0.9, "asymmetry": 0.7, "Vzz_axis": "at 52° to its shortest bond (to Ag)", "isotope": "43Ca", "quadrupole_coupling_size_MHz": 0.885, "highest_NQR_line_MHz": 0.18}, "Y": {"Vzz_1e21_V_per_m2": 2.57, "asymmetry": 0.6}, "Ag1": {"Vzz_1e21_V_per_m2": -1.24, "asymmetry": 0.9}, "Ag2": {"Vzz_1e21_V_per_m2": -0.93, "asymmetry": 0.2}, "Ag3": {"Vzz_1e21_V_per_m2": -6.21, "asymmetry": 0.04}}}, "structure": {"cell": {"a": 9.396, "b": 4.407, "c": 8.863, "beta": 118.2}, "sites": [["Ca", "2a", 0, 0, 0], ["Y", "2c", 0, 0, 0.5], ["Ag", "4i", 0.2479, 0, 0.8738], ["Ag", "4i", 0.2507, 0, 0.3758], ["Ag", "4i", 0.4994, 0, 0.2522]], "relaxed_in": "r²SCAN", "starting_structure": "a calculated one from the Alexandria database"}, "ground_state": {"method": "r²SCAN", "program": "dft", "energy_above_hull_meV_per_atom": 62, "magnetic_order": "none"}, "notes_on_the_results": {"notes": ["At Ca, a coarser mesh of k-points changes the gradient by 6%.", "At Y, Ag1, Ag2 and Ag3, a coarser mesh of k-points may change the gradient by up to a quarter, or by 0.04 × 10²¹ V/m² where it is small.", "Where the asymmetry is near 1, Vzz's sign and axis say little."]}, "run_times": {"this_property": ["r²SCAN single point with electric field gradients, 2 runs (8 atoms): 22 s (1,152 k-points) and 40 s (2,700 k-points) on 16 vCPUs (AMD EPYC)."]}}